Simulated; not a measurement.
{"fragment": "Cl", "formula": "Cl", "covered_by": "Ti*, 24 in the cell, or 17.6 a nm²", "face": "C54-TiSi₂(111)", "about": "Part of a network of reactions for the thermal atomic layer deposition of TiSi2 on itself. The slab was cut from the crystal at rev-vdW-DF2's lattice (a = 4.805, b = 8.267, c = 8.541 Å), and is 6.9 Å thick, with its lowest 42% of atoms held and Si outermost. In rev-vdW-DF2 it had the lowest surface energy of 26 endings of 9 low-index faces that aren't polar, each in its smallest cell, at chemical potentials midway between those of the film's equilibria with its two neighbouring solids. In rev-vdW-DF2's tests of this slab with Cl, CO and an adatom, a finer k-mesh than the energies' moved an energy of adsorption by up to 0.01 eV (1.1%), a wider cell (where the site was the same) by 0.006 eV (0.5%), and more held layers by 0.04 eV (3.5%), where the percentages are of those energies' mean size. The film is taken to be this form of the crystal, though it may grow in another, or be amorphous.", "method": "Plane-wave PAW DFT in our DFT code. rev-vdW-DF2 made the structures and vibrations, from starts that learned potentials proposed, and r²SCAN+rVV10, optB88-vdW and RPBE are single points on those structures. optB88-vdW is close kin to rev-vdW-DF2, so their agreement shows little. RPBE has no dispersion, so it binds large fragments too weakly, to the slab and to each other. A star marks what is adsorbed. Energies are electronic, with no zero-point energy unless they say so. PET-MAD ran with D3 dispersion. The slab is Ti24Si48, with its lowest 30 atoms held, in a cell of 1.36 nm² by 25 Å, with a dipole correction. Its k-mesh is 2×2 shifted for structures and 3×3 for energies, which are extrapolated from a Gaussian smearing of 0.2 eV. Each energy had a search for lower electronic states. rev-vdW-DF2's also tested for a magnet, and the other methods have spin only where it found one. In a bond or a structure the slab's atoms are marked (s) and the layer's (l), and z is from the slab's highest atom under the layer alone. Atoms count as bonded within 1.22 times the sum of their covalent radii plus 0.1 Å, and hollows of different stacking aren't told apart. Wavenumbers are with the slab held still, so by the reduced mass the stretch of a bond to one of its atoms is too low, by up to about half where that atom is much the lighter. The layer is held still too, so the stretch of a heavy atom's bond to one of its light atoms can be several times too low. The layer serves as the surface. Its atoms stay near their places in the lowest arrangement found in which all touch the slab, and none of the slab's moves by over about 1.8 Å. Each energy is taken against that layer alone. Whatever the equation names is added to the whole layer. Whether such a layer would form, or last at a process's temperature, isn't tested here.", "the_layer_alone_in_rev-vdW-DF2": {"copies_by_their_bonds": {"Ti to 2 Si": 6, "Ti to 1 Si": 6, "Ti to 4 Si and 2 Ti": 6, "Ti to 3 Si and 1 Ti": 6}, "contacts_of_bonding_length_between_copies": {"Ti–Ti": 78}, "it_rebuilds_the_face": "It moves atoms of the slab by up to about 0.9 Å."}, "known_errors": ["Against 9 binding energies of H, O and small molecules on Ru, Rh and Ir, derived from measurements, the mean absolute error was 0.33 eV (29% of the mean size) in rev-vdW-DF2, 0.49 (43%) in r²SCAN+rVV10, 0.33 (29%) in optB88-vdW and 0.29 (25%) in RPBE. In rev-vdW-DF2, all of them were too strong. RPBE's error is mostly that of NH₃ and two alkanes, which it binds too weakly or not at all. In rev-vdW-DF2, 7 differences between them of over 0.2 eV (0.61 on average) were 25% off, and 100% had the right sign. So rev-vdW-DF2 missed our pass mark (0.2 eV and 25%, with differences under 50% off and 85% right in sign). Trends between faces are barely tested. No measured case had a halogen, a precursor or a large ligand, or was on Mo or a compound.", "That check is of clean faces. Among spectators only two values were checked, water's binding among O on Ru and CO's barrier to burning among O on Rh (with 0.44 of a layer, against the measured 0.5), and the mean absolute error was 0.18 eV (20% of the mean size) in rev-vdW-DF2, 0.33 (37%) in r²SCAN+rVV10, 0.18 (21%) in optB88-vdW and 0.27 (30%) in RPBE. These are too few for a pass.", "A lower arrangement may exist. A fragment that is no step's reactant has seldom had such a start.", "Of 161 random states and tops on covered faces, a search twice as long from another seed found one lower by over 0.1 eV for 29 (18%), by 1.12 eV at most, and only a higher one for 25. It found one for 1 of the 2 that had none.", "In 14 random cases with no spin in the narrower cells, VASP's r²SCAN+rVV10 gave the saddles' heights over their two ends within 0.008 eV of this program's on average (1.0% of their mean size), and 0.04 eV at worst."], "search": "The learned potential PET-MAD relaxed 32 starts. Another learned potential relaxed the lowest again, with more starts. DFT relaxed 5 of the proposed structures.", "reaction": "Cl(g) → Cl*", "its_energy_eV": {"covered": {"rev-vdW-DF2": -5.08, "r²SCAN+rVV10": -5.14, "optB88-vdW": -5.09, "RPBE": -4.62, "range": "0.52 eV, 10% of their mean size (0.06 eV without RPBE)", "signs": "agree"}, "clean": {"rev-vdW-DF2": -3.3, "r²SCAN+rVV10": -3.32, "optB88-vdW": -3.25, "RPBE": -2.87}}, "rise_from_the_clean_face_eV": {"rev-vdW-DF2": -1.78, "r²SCAN+rVV10": -1.82, "optB88-vdW": -1.83, "RPBE": -1.75, "range": "0.08 eV, 4% of their mean size (0.05 eV without RPBE)", "signs": "agree"}, "in_rev-vdW-DF2": {"bonded": "Cl to 2 Ti", "bonded_on_the_clean_face": "Cl to 1 Si and 1 Ti", "bonds_to_the_slab_Å": {"Cl1–Ti(l)": [2.43, 2.46]}, "bader_charge_e": -0.76, "work_function_eV": {"the_layer_alone": 3.52, "with_it": 3.66}, "moment_of_the_cell_μB": {"the_layer_alone": 4.54, "with_it": 0.87}, "wavenumbers_cm-1": "68 142 230", "sum_of_the_atoms_moments_without_their_signs_μB": {"about": "Some moments are opposed, so a change in the cell's moment may be one of their order.", "the_layer_alone": 5.0, "with_it": 4.4}, "structure_Å": "Cl1 0.00 0.00 3.99; Ti(l) -0.98 0.03 1.73; Ti(l) 1.73 -0.82 2.49"}, "doubts": ["Some of these results are doubtful; see the notes after them."], "notes_on_the_results": {"doubts": ["Cl* had the program's warning on its electronic state: changed order."]}, "run_times": ["a search for a fragment's layers with the learned potential PET-MAD (104 atoms): 3,936 s on 16 vCPUs (AMD EPYC).", "anneals by molecular dynamics, and relaxations with a learned potential, and not DFT (96 atoms): 111 s on one shared H100.", "relaxations with a learned potential, and not DFT, 2 runs (96 to 97 atoms): 1 to 5 s each on one shared H100.", "rev-vdW-DF2 relaxation of a slab in our DFT code, 9 runs (96 to 97 atoms): 155 to 412 s each on 16 vCPUs (AMD EPYC, Intel Xeon).", "rev-vdW-DF2 single point on a slab in our DFT code, with a search for lower electronic states, 5 runs (96 to 97 atoms): 204 to 1,617 s each on 16 vCPUs (AMD EPYC, Intel Xeon).", "a search for a fragment's poses with the learned potential PET-MAD (97 atoms): 92 s on 16 vCPUs (AMD EPYC).", "r²SCAN+rVV10 single point on a slab in our DFT code, with a search for lower electronic states, 2 runs (96 to 97 atoms): 794 to 1,311 s each on 16 vCPUs (Intel Xeon).", "optB88-vdW single point on a slab in our DFT code, with a search for lower electronic states, 2 runs (96 to 97 atoms): 272 to 334 s each on 16 vCPUs (AMD EPYC, Intel Xeon).", "RPBE single point on a slab in our DFT code, with a search for lower electronic states, 2 runs (96 to 97 atoms): 392 to 416 s each on 16 vCPUs (Intel Xeon).", "rev-vdW-DF2 force constants of an adsorbate by finite differences in our DFT code (97 atoms): 282 s on 16 vCPUs (AMD EPYC)."]}